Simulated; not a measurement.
{"formula": "MgZrGa", "space_group": "I4/mmm", "property": "orbital make-up of the electronic states", "method": {"name": "r²SCAN, with Löwdin's projections of the states", "program": "our DFT code", "known_error": "In our tests on 61 crystals, our DFT code and VASP agreed within 0.05 eV on a centre and 1 point on a share nine times in ten, but another choice of orbitals often changes a share by 10 to 60% of itself, and typically moves a centre by 0.1 eV, or by 0.3 for an early metal's d and 0.7 for a metal's p."}, "notes": ["Our DFT code projects the states on free atoms' orbitals, made orthogonal by Löwdin's method, and our own script averages over energy, so counts and shares are approximate.", "A shell's centre is the mean energy of the middle 80% of its filled states, over all its element's atoms, and its marks are the means around their 10% and 90% points. Its count includes its share of the bonds, so a formally empty shell has one too.", "Energies are from the Fermi level, and states are counted down to −17 eV. A shell may have gaps between its marks, so its centre is a mean and needn't be a level. Weight in a distant band can pull a mark far out, and the centre too.", "Densities of states are of both spins, and are converged to about 5%, except beside narrow peaks and in dips. Those at the Fermi level are averaged over about 0.1 eV, so beside a steep edge they take in its tail.", "The rest of the states lies in shells that aren't named, such as most elements' outer s, or in no orbital, as between the atoms. Most metals' empty p shells aren't projected on, so their neighbours' counts and shares take in part of that weight."], "values": {"filled_shells": {"Zr 4d": {"electrons_per_atom": 3.1, "centre_eV": -1.45, "lower_mark_eV": -4.7, "upper_mark_eV": -0.4}, "Ga 4s": {"electrons_per_atom": 1.3, "centre_eV": -6.37, "lower_mark_eV": -7.8, "upper_mark_eV": -3.3}, "Ga 4p": {"electrons_per_atom": 2.9, "centre_eV": -2.01, "lower_mark_eV": -4.6, "upper_mark_eV": -0.6}}, "states_at_the_fermi_level_per_eV_per_atom": 0.36, "mean_states_per_eV_per_atom_in_ranges_from_the_fermi_level": {"−1.5 to 0 eV": 0.77, "−0.3 to 0 eV": 0.4, "0 to 0.3 eV": 0.35, "0 to 1.5 eV": 0.41}, "shares_at_the_fermi_level_percent": {"Zr 4d": 66, "Ga 4p": 22, "Ga 4s": 1, "the rest": 11}, "states_at_the_fermi_level_per_eV_per_atom_of_its_element": {"Zr 4d": 0.72, "Ga 4s": 0.009, "Ga 4p": 0.24}}, "structure": {"cell": {"a": 3.982, "c": 14.752}, "sites": [["Mg", "4c", 0, 0.5, 0], ["Zr", "4e", 0, 0, 0.1738], ["Ga", "4e", 0, 0, 0.3604]], "relaxed_in": "r²SCAN", "starting_structure": "a calculated one from the Alexandria database"}, "ground_state": {"method": "r²SCAN", "program": "our DFT code", "energy_above_hull_meV_per_atom": 54, "magnetic_order": "none"}, "notes_on_the_results": {"notes": ["Within 1.5 eV of the Fermi level the density of states, per eV and atom and averaged over about 0.1 eV, is highest (1.03) at −0.70 eV. It stays above half of that from −1.78 to −0.33 eV, which reaches beyond those 1.5 eV. Within 1.5 eV of the Fermi level it is lowest (0.30) at +1.05 eV."]}, "run_times": {"this_property": ["Our DFT code, r²SCAN single point with density of states (6 atoms, 9×9×9 k-mesh, 17×17×17 k-mesh for the density of states): 7 s on 16 vCPUs (AMD EPYC)."]}}